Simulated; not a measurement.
{"formula": "Ce6Si4S17", "space_group": "P-1", "property": "a calculation that gave no result", "of": "relaxed structure and ground state", "method": {"name": "vdW-DF3-opt2", "program": "VASP 6.6.1", "in_general": "The crystal is relaxed with density functional theory in VASP, a plane-wave PAW code, using vdW-DF3-opt2, a nonlocal van der Waals functional, with spin. DFT starts from a learned potential's guess (PET-MAD or PET-OMat) where that lies near the starting structure, and from the starting structure too where the guess goes far. A few collinear magnetic orders are tried wherever a moment survives, and the relaxation keeps the starting symmetry unless such an order lowers it. All this is at 0 K, for perfectly ordered crystals, without zero-point energy, spin–orbit coupling or a Hubbard U. VASP gives the energies, forces and stresses, and our own optimiser moves the atoms and the cell, with the stress corrected for the finite cutoff."}, "notes": ["Its times may leave out other runs that it had begun."], "structure": {"relaxed_in": null, "starting_structure": "a measured one from the Crystallography Open Database", "before_relaxation": {"space_group": "P-1", "cell": {"a": 8.958, "b": 10.002, "c": 14.265, "alpha": 82.19, "beta": 86.89, "gamma": 89.51}, "sites": [["Ce", "2i", 0.0225, 0.2687, 0.4591], ["Ce", "2i", 0.0816, 0.5789, 0.1666], ["Ce", "2i", 0.1061, 0.8846, 0.8183], ["Ce", "2i", 0.3303, 0.9135, 0.3421], ["Ce", "2i", 0.372, 0.569, 0.6733], ["Ce", "2i", 0.4467, 0.2395, 0.0006], ["Si", "2i", 0.2311, 0.9382, 0.0987], ["Si", "2i", 0.25, 0, 0.5846], ["Si", "2i", 0.2513, 0.559, 0.9227], ["Si", "2i", 0.2735, 0.5567, 0.3949], ["S", "2i", 0.0097, 0.8719, 0.1133], ["S", "2i", 0.0137, 0.9964, 0.6229], ["S", "2i", 0.0422, 0.6473, 0.9524], ["S", "2i", 0.0718, 0.6453, 0.721], ["S", "2i", 0.1059, 0.7, 0.346], ["S", "2i", 0.1841, 0.4821, 0.5327], ["S", "2i", 0.2477, 0.1134, 0.1681], ["S", "2i", 0.2585, 0.3851, 0.8502], ["S", "2i", 0.2946, 0.8095, 0.5402], ["S", "2i", 0.2972, 0.4107, 0.3047], ["S", "2i", 0.3117, 0.1351, 0.4627], ["S", "2i", 0.3215, 0.9808, 0.9572], ["S", "2i", 0.3407, 0.5015, 0.0567], ["S", "2i", 0.3555, 0.0297, 0.7074], ["S", "2i", 0.3674, 0.7844, 0.1666], ["S", "2i", 0.3855, 0.7114, 0.8395], ["S", "2i", 0.4818, 0.652, 0.3981]]}}, "notes_on_the_results": {"notes": ["The electrons did not reach self-consistency."]}, "run_times": {"this_calculation": ["The learned potential PET-MAD, first guess at the structure, which DFT may not use (54 atoms): 14 s on 4 vCPUs (Intel Xeon).", "VASP, vdW-DF3-opt2 single point, with its SCF unconverged, 2 runs (54 atoms, 4 k-points, spin-polarised, light settings): 2.9 to 3.4 h each on 32 vCPUs (AMD EPYC).", "VASP, check of an input that wasn't run, unfinished: 1 s on 32 vCPUs (AMD EPYC).", "Together these used 204 vCPU-hours."]}}